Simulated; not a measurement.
{"formula": "Ni2Pt6Au", "space_group": "C2/m", "property": "plasma frequency and Fermi velocity", "method": {"name": "r²SCAN", "program": "The DFT code and BoltzTraP2 26.3.1", "known_error": "In our tests on 28 metals, its plasma frequencies missed the measured ones by 13% in the median and were mostly too high, most of all in the magnets Fe and FeSn, at 1.7 and 2.6 times the measured."}, "notes": ["BoltzTraP2 interpolated the bands from 1758 irreducible k-points. The sums over the Fermi surface are at 300 K, without spin–orbit coupling. The plasma frequency is Drude's, unscreened. All electrons are taken to have one mean free path λ, which isn't calculated. Correlations that make electrons heavier are left out.", "These are the figures of the magnetic order that is given, and can change much with that order.", "The remaining notes are on the crystal's structure and ground state.", "r²SCAN can give a metal moments that are too large, or that the real one lacks, and can choose the wrong order."], "structure": {"cell": {"a": 13.68, "b": 2.753, "c": 9.349, "beta": 130.73}, "sites": [["Ni", "4i", 0.3319, 0, 0.6605], ["Pt", "4i", 0.0278, 0, 0.7328], ["Pt", "4i", 0.2961, 0, 0.9241], ["Pt", "4i", 0.3578, 0, 0.4073], ["Au", "2a", 0, 0, 0]], "relaxed_in": "r²SCAN", "starting_structure": "a calculated one from the Alexandria database"}, "values": {"plasma_frequency_eV": 5.72, "rms_fermi_velocity_1e5_m_per_s": 5.4, "resistivity_times_mean_free_path_1e-16_ohm_m2": 8.88, "lowest_plasma_frequency_eV": 2.05, "highest_plasma_frequency_eV": 7.28, "resistivity_times_mean_free_path_along_best_axis_1e-16_ohm_m2": 5.56, "resistivity_times_mean_free_path_along_worst_axis_1e-16_ohm_m2": 52.5}, "ground_state": {"method": "r²SCAN", "program": "dft", "energy_above_hull_meV_per_atom": 55, "magnetic_order": "antiferromagnetic"}, "notes_on_the_results": {"notes": ["The plasma frequency is 7.28 eV along b, 6.40 at 5° from the normal to the ab plane and 2.05 at 5° from a, with a root mean square of 5.72. On their own k-mesh, these sums have 0.64 states per eV and atom at the Fermi level.", "The resistivity times λ is 5.56 × 10⁻¹⁶ Ω m² along b, 7.20 at 4° from the normal to the ab plane and 52.5 at 4° from a, with a harmonic mean of 8.88."]}, "run_times": {"this_property": ["r²SCAN single point with band energies, 18 runs (18 atoms, 384 k-points, spin-polarised): from 51 s to 2.6 min (both of those: bands at 160 k-points) on 16 vCPUs, summing to 30 min.", "BoltzTraP2, band interpolation and Boltzmann transport, 4 runs (18 atoms, 42 bands): from 8 s (91 irreducible k-points) to 28 s (1,758 irreducible k-points) on 4 vCPUs (AMD EPYC), summing to 56 s.", "Together these used 8.2 vCPU-hours."]}}